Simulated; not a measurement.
{"formula": "ScNi4P2", "space_group": "P4_2/mnm", "property": "relaxed structure and formation energy", "method": {"name": "r²SCAN", "program": "dft", "known_error": "On compounds other than oxides and halides in our tests, it missed measured formation enthalpies by 0.06 eV per atom and volumes by 1.6% on average. Its competing phases and elements may have used any of our builds. Put on one zero, their energies agreed within 0.13 meV per atom in nine of ten, but about one magnetic run in fifty ended in another state."}, "notes": ["A learned potential took the relaxation's first steps, and DFT finished it. No distortion of lower symmetry was looked for, except any that an order of spins or orbitals brings, so the crystal may be unstable against one.", "The hull is built from a list of measured and predicted phases of these elements, in the same method. Most of those were relaxed by a learned potential and then loosely by DFT, which in a few left the potential's cell as it was.", "In our tests the cohesive energies of 22 transition metals missed by 0.4 eV per atom on average, and a compound carries its elements' errors in proportion.", "The states at the Fermi level are averaged over about 0.1 eV.", "The formation energy is relative to hcp Sc (ferromagnetic in r²SCAN, unlike the real metal; the moments lower that metal by about 40 meV per Sc atom), ferromagnetic fcc Ni and black P (measured enthalpies usually start from red P or else from white P, which lies higher).", "Our list of phases has no other structure of this formula, so none was compared."], "values": {"formation_energy_eV_per_atom": -0.86, "energy_above_hull_meV_per_atom": 0, "cohesive_energy_eV_per_atom": 5.06, "band_gap_eV": 0.0, "states_at_fermi_level_per_eV_per_atom": 0.68, "unenhanced_sommerfeld_coefficient_mJ_per_K2_per_mol_of_atoms": 1.6, "density_g_per_cm3": 6.75, "volume_Å3_per_atom": 12.02, "magnetic_order": "none", "dimensions_of_bonding": 3, "is_polar": false, "nearest_neighbours_Å": {"Ni–P": 2.23, "Sc–P": 2.73}, "neighbours": {"Sc": "6 P (2 at 2.73 and 4 at 2.79 Å), 12 Ni (8 at 2.95 and 4 at 3.12 Å) and 2 Sc at 3.52 Å [ScP₆ octahedron, angles 78 to 102°]", "Ni": "3 P (1 at 2.23 and 2 at 2.26 Å), 6 Ni (1 at 2.45, 4 at 2.53 and 1 at 2.58 Å) and 3 Sc (2 at 2.95 and 1 at 3.12 Å)", "P": "6 Ni (2 at 2.23 and 4 at 2.26 Å) and 3 Sc (1 at 2.73 and 2 at 2.79 Å)"}, "lowest_mixture_of_other_formulas": [{"formula": "Sc3Ni7P4", "space_group": "C2/m", "share_of_atoms": 0.384, "formation_energy_eV_per_atom": -0.986, "structure_is_from": "Alexandria"}, {"formula": "Sc2Ni12P7", "space_group": "P-6", "share_of_atoms": 0.384, "formation_energy_eV_per_atom": -0.796, "structure_is_from": "the Materials Project"}, {"formula": "Sc3Ni20P6", "space_group": "Fm-3m", "share_of_atoms": 0.232, "formation_energy_eV_per_atom": -0.612, "structure_is_from": "Alexandria"}], "energy_above_that_mixture_meV_per_atom": -34}, "structure": {"cell": {"a": 6.916, "c": 3.517}, "sites": [["Sc", "2a", 0, 0, 0], ["Ni", "8i", 0.1678, 0.5816, 0], ["P", "4f", 0.2791, 0.2791, 0]], "relaxed_in": "r²SCAN", "before_relaxation": {"source": "a calculated one, made by putting other elements into a structure from the Materials Project or the Crystallography Open Database and relaxing it with the learned potential PET-OMat", "space_group": "P4_2/mnm", "cell": {"a": 6.966, "c": 3.531}, "sites": [["Sc", "2a", 0, 0, 0], ["Ni", "8i", 0.1668, 0.5832, 0], ["P", "4f", 0.28, 0.28, 0]]}}, "notes_on_the_results": {"notes": ["Through its 6 P, Sc shares edges with 2 Sc and 12 Ni, and corners with 8 Sc (Sc–P–Sc 141°) and 12 Ni. Through its 3 P, Ni shares edges with 3 Sc and 1 Ni, and corners with 3 Sc and 13 Ni (Ni–P–Ni 69 to 143°).", "The relaxed crystal is itself among the listed phases, one built by analogy with a form of ScFe₄P₂.", "No lower state came from starting with parallel or opposed spins."]}, "run_times": {"relaxation_and_ground_state": ["The learned potential PET-OMat, first guess at the structure, which DFT may not use (14 atoms): 9 s on 4 vCPUs (AMD EPYC).", "r²SCAN single point, 13 runs: from 6 s (14 atoms, 180 k-points, light settings) to 49 s (28 atoms, 96 k-points, spin-polarised, light settings) on 4 vCPUs, summing to 4.5 min.", "r²SCAN relaxation (14 atoms, 216 k-points, 6 steps): 43 s on 4 vCPUs (Intel Xeon Platinum 8488C).", "r²SCAN single point with band energies (14 atoms, 252 k-points, bands at 148 k-points): 46 s on 4 vCPUs (Intel Xeon Platinum 8488C).", "Together these used 25 vCPU-minutes."]}}